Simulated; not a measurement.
{"formula": "AgZn2AlO4", "space_group": "I-42m", "property": "band gap", "method": {"name": "HSE06, without phonons or spin–orbit coupling, but for the values that name the coupling", "program": "dft", "known_error": "In our tests on 80 compounds of Cu or Ag, HSE06 missed the measured gap by 0.35 eV on average, and was usually too narrow."}, "notes": ["HSE06's band edges were sought on its k-mesh, at points where the ground state's bands lie at or near their edges, and where its own levels pointed to a narrower gap. So a place that symmetry doesn't fix is usually taken from those bands, and is only rough.", "Coordinates of k are in the reciprocal axes of the conventional cell."], "structure": {"cell": {"a": 4.816, "c": 8.355}, "sites": [["Ag", "2a", 0, 0, 0], ["Zn", "4d", 0, 0.5, 0.25], ["Al", "2b", 0, 0, 0.5], ["O", "8i", 0.2025, 0.2025, 0.3679]], "relaxed_in": "r²SCAN", "starting_structure": "a calculated one from the Alexandria database"}, "values": {"band_gap_eV": 1.92, "gap_type": "indirect", "valence_top_at": "near k = (0.63, 0, 0)", "conduction_bottom_at": "Γ", "least_direct_gap_eV": 2.43, "least_direct_gap_at": "Γ", "band_gap_with_spin_orbit_eV": 1.88}, "ground_state": {"method": "r²SCAN", "program": "dft", "energy_above_hull_meV_per_atom": 91, "band_gap_eV": 0.77, "magnetic_order": "none"}, "notes_on_the_results": {"notes": ["The gap with spin–orbit coupling is HSE06's, less the 0.04 eV that the coupling takes from the gap in r²SCAN on this structure."]}, "run_times": {"this_property": ["HSE06 single point with band energies (8 atoms, 6×6×6 k-mesh, bands at 1 k-point): 16 s on 16 vCPUs (AMD EPYC).", "r²SCAN+SOC single point with band energies (8 atoms, 144 k-points, with a search for the band edges over many further k-points): 11 s on 16 vCPUs (AMD EPYC).", "Together these used 7.2 vCPU-minutes.", "Of these, the runs added for a study of the band edges with spin–orbit coupling (methods run: r²SCAN+SOC) used 2.9 vCPU-minutes.", "A calculation may also rest on runs that weren't added for it."]}}